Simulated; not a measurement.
{"material": "amorphous Zr₅₇Al₃₃Hf₁₀ oxide", "nominal_atomic_percent": {"Al": 11.64, "Hf": 3.53, "O": 64.73, "Zr": 20.11}, "how_its_cells_were_made": "The learned potential PET-MAD-S 1.6 cooled 6 melts of about 100 atoms (starting temperature 3600 to 4200 K) at 78 to 93 K/ps, with its pressure corrected to DFT's, to 45% of their starting temperature, and then to 300 K in a few ps. VASP, in r²SCAN+rVV10 without spin, then relaxed each glass's atoms and volume at 0 K. Springs kept the hot anions from pairing. So fast a quench leaves more disorder than a real glass has, and the composition may really crystallise or unmix.", "cell": "Number 3 of 6. One cell's values scatter about the glass's.", "atoms_in_the_cell": {"Al": 12, "Hf": 3, "O": 66, "Zr": 21}, "structure": {"method": "A learned potential's quench, last relaxed in r²SCAN+rVV10 by our DFT code.", "cubic_cell_side_angstrom": 10.767, "positions_angstrom": {"Al": [[0.36, 6.51, 4.75], [3.14, 10.39, 7.9], [3.26, 2.26, 8.54], [0.95, 9.13, 2.97], [1.7, 4.37, 2.67], [4.84, 8.09, 7.85], [7.69, 5.18, 6.99], [7.47, 3.56, 2.16], [5.17, 0.28, 5.18], [4.97, 3.57, 6.31], [2.6, 7.1, 8.74], [6.0, 5.63, 3.09]], "Hf": [[5.24, 1.55, 0.16], [0.45, 1.45, 8.12], [8.61, 1.72, 10.04]], "O": [[5.04, 9.21, 9.3], [3.76, 3.71, 7.66], [8.08, 0.88, 7.55], [2.42, 1.25, 7.16], [1.68, 10.47, 8.97], [2.14, 7.56, 10.37], [10.22, 8.12, 9.61], [5.84, 0.69, 3.45], [9.54, 5.78, 4.03], [1.63, 5.9, 1.77], [3.73, 3.99, 5.09], [4.99, 9.28, 4.25], [2.1, 6.79, 5.37], [9.82, 2.85, 8.83], [1.73, 5.68, 8.16], [0.43, 8.78, 1.33], [7.12, 5.28, 1.73], [10.72, 7.97, 3.83], [0.86, 3.38, 6.85], [2.99, 8.51, 7.7], [0.68, 3.26, 1.71], [6.74, 10.4, 5.86], [8.16, 9.11, 4.19], [10.65, 0.8, 6.33], [4.45, 10.21, 6.67], [0.45, 2.38, 4.23], [6.71, 1.43, 9.62], [1.71, 2.46, 9.42], [6.21, 4.0, 3.75], [4.35, 6.15, 3.03], [6.06, 4.62, 7.15], [5.36, 2.03, 5.64], [3.99, 3.0, 10.2], [6.7, 4.33, 9.77], [5.99, 10.61, 1.09], [3.57, 0.85, 1.22], [7.26, 7.09, 10.05], [2.7, 8.76, 3.04], [10.43, 5.21, 10.13], [4.7, 8.48, 1.28], [1.86, 9.75, 5.56], [6.56, 8.57, 7.55], [4.33, 5.62, 0.25], [8.76, 0.78, 1.23], [4.3, 6.56, 8.58], [8.68, 5.69, 8.44], [8.79, 3.93, 6.44], [4.85, 7.45, 6.12], [3.12, 3.33, 2.38], [9.23, 9.06, 6.88], [7.68, 9.68, 9.45], [10.01, 0.39, 9.43], [9.34, 6.59, 1.27], [5.98, 2.61, 1.67], [7.75, 8.76, 1.69], [8.48, 3.31, 0.57], [7.82, 6.82, 6.42], [4.31, 0.84, 8.85], [0.76, 0.82, 0.85], [1.13, 4.82, 4.26], [3.52, 0.85, 4.18], [10.76, 5.69, 6.28], [8.89, 0.74, 3.9], [0.69, 0.04, 3.37], [6.9, 6.89, 3.87], [8.89, 3.21, 3.18]], "Zr": [[3.27, 8.41, 5.25], [6.42, 8.75, 0.01], [10.51, 4.7, 8.11], [2.19, 4.84, 6.22], [8.72, 7.39, 3.05], [4.91, 4.76, 9.3], [9.92, 3.93, 4.82], [3.49, 6.85, 1.44], [7.6, 10.56, 2.64], [6.35, 10.68, 8.05], [10.29, 1.6, 2.52], [1.62, 0.88, 5.09], [0.33, 6.78, 0.36], [8.25, 5.32, 10.64], [0.41, 9.82, 10.32], [8.83, 10.72, 5.89], [4.31, 10.1, 2.46], [6.67, 8.22, 5.46], [8.47, 7.94, 8.31], [2.12, 2.26, 0.66], [4.72, 2.64, 3.52]]}}, "density": {"method": "The volume that VASP's r²SCAN+rVV10 gave after the learned potential's quench.", "known_error": "It was 4% from the measured density (root mean square) in 45 oxide glasses and dense films.", "g_per_cm3": 5.1}, "thermal_conductivity": {"method": "Calculated by the harmonic theory of Allen and Feldman, in r²SCAN+rVV10 without spin, by our plane-wave PAW DFT code. That relaxed the cell's atoms again at its volume, to 0.003 eV/Å, and found its force constants by perturbation theory, at 500 eV and Γ. They were interpolated to 4×4×4 wavevectors, with the long-ranged forces of the Born charges. A mode's diffusivity sums its couplings to the others by the heat flux, and we gave that sum's delta function a Gaussian's standard deviation of 1.2 meV, which is four spacings of the lower half of the modes. The modes have Bose–Einstein statistics, and the structure is frozen at every temperature. Anharmonicity, the long free paths of sound waves, any electrons' heat and a film's interfaces are left out.", "known_error": "It usually reads low, and it failed its check on films. For about 55 bulk oxide glasses at room temperature, it gave a median 0.8 of the measured value, and 0.65 to 1.1 for eight in ten. About a quarter of those were measured as diffusivities, which we multiplied by our own heat capacities. For 19 oxide and nitride films the median was 0.8 too, but that range was 0.5 to 1.6, and it predicted the changes between one laboratory's films no better than assuming none. In–Zn and In–Ga–Zn oxides read 0.45 to 0.75, and no oxide of Hf or Zr could be checked. Other temperatures are nearly unchecked, and the cold values can be much lower still, as Si₃N₄'s was at 100 K.", "cautions": ["Some of these results are doubtful; see the notes after them."], "at_300_k_w_per_m_k": 1.02, "along_x_y_and_z_at_300_k_w_per_m_k": [1.05, 0.948, 1.05], "by_temperature_w_per_m_k": {"100 K": 0.463, "150 K": 0.671, "200 K": 0.825, "250 K": 0.936, "300 K": 1.02, "400 K": 1.12, "500 K": 1.17, "600 K": 1.21}, "notes_on_the_results": {"cautions": ["In this cell, some interpolated modes away from Γ are imaginary, and are left out.", "In this cell, halving or doubling the Gaussian changes the value at 100 K by 10%."]}}, "dielectric_response": {"method": "Perturbation theory in r²SCAN+rVV10 by our DFT code, on a shifted 2×2×2 mesh, with the ions' part from the harmonic modes at Γ. One soft mode can dominate that part in a cell.", "known_error": "These weren't themselves checked against measurements. In 356 oxide cells both constants were a median 2% above those of a method in VASP, whose static constant erred by about 25% against measured oxides. That one was 1.6 to 1.8 times too high for five of nine films with much La or Zr, and only 0.4 to 0.6 of the four highest measured constants, those of Nb₂O₅, SrTa₂O₆, LaLuO₃ and a bismuth borate.", "electronic_dielectric_constant": 4.03, "static_dielectric_constant": 18.9, "mean_born_charges_e": {"Al": 2.94, "Hf": 5.01, "O": -2.34, "Zr": 4.97}}, "run_times": ["r²SCAN+rVV10 relaxation, perturbation theory with a field and Allen–Feldman sums in our DFT code (102 atoms): 581 s on 16 vCPUs (AMD EPYC)."]}